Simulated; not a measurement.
{"formula": "ZnTe", "space_group": "P4_2/mnm", "property": "refractive index and optical absorption", "method": {"name": "r²SCAN with spin–orbit coupling, by independent particles, with the shift that would give HSE06's gap without the coupling, and without excitons, local fields or phonons", "program": "dft", "known_error": "In our tests it missed 15 measured gaps of compounds of Tl, Pb or Bi by 0.4 eV on average, mostly too low, and eight refractive indices were 4% too high."}, "notes": ["Each transition is smeared by 0.1 eV, which limits how well an onset is placed.", "The onsets share the error of HSE06's gap. In our tests on 150 semiconductors to which it gave 1 to 4 eV, HSE06 missed the measured gap by 0.3 eV on average, and was up to about 1 eV too narrow in ionic ones.", "The remaining notes are on the crystal's structure and ground state.", "The gap in r²SCAN+rVV10 is typically 20 to 30% too narrow, by our tests.", "With spin–orbit coupling a gap in r²SCAN+rVV10 is usually too narrow, so it needn't be nearer the real one than the gap without."], "structure": {"cell": {"a": 7.39, "c": 4.333}, "sites": [["Zn", "4f", 0.1718, 0.1718, 0], ["Te", "4g", 0.1888, 0.8112, 0]], "relaxed_in": "r²SCAN+rVV10", "starting_structure": "a calculated one from the Alexandria database"}, "values": {"refractive_index_at_long_wavelengths": 2.66, "electronic_permittivity": 7.08, "refractive_index_at_589_nm": 2.96, "refractive_index_at_589_nm_by_polarisation": {"across c": 2.98, "along c": 2.94}, "birefringence_at_long_wavelengths": 0.006, "birefringence_at_589_nm": 0.036, "abbe_number": null, "onset_of_direct_absorption_at_1_per_μm_eV": 2.22, "onset_above_band_gap_eV": 0.08, "onset_of_direct_absorption_at_10_per_μm_eV": 3.21, "direct_absorption_at_589_nm_per_μm": 0, "efficiency_of_an_ideal_solar_cell_0.5_μm_thick_by_direct_absorption_percent": 17.4}, "measured": ["Measured on ZnTe (F-43m): electronic permittivity 7.28.", "Measured on ZnTe (F-43m): electronic permittivity 7.28 (300 K).", "Measured on ZnTe (F-43m): electronic permittivity 7.3 (optical dielectric constant).", "Measured on ZnTe (cubic, point group -43m, F-43m): refractive index 3.06 (single crystal, at 589 nm).", "Measured on ZnTe (cubic, point group -43m, F-43m): refractive index 2.93 (single crystal, at 690 nm).", "Measured on ZnTe (zincblende, F-43m): refractive index 2.72 (at 2870 nm).", "Measured on ZnTe (zincblende, F-43m): refractive index 2.7 (300 K).", "Measured on ZnTe (zincblende, F-43m): refractive index 2.71 (single crystal, at 5100 nm, wedge exit angles).", "Measured on ZnTe (F-43m): refractive index 2.7 (n_infinity, electronic long-wavelength limit).", "Measured on ZnTe (zincblende, F-43m): refractive index 2.8 (at 1030 nm).", "Measured on ZnTe (cubic, F-43m): refractive index 2.7 (at 10600 nm)."], "ground_state": {"method": "r²SCAN+rVV10", "program": "dft", "energy_above_hull_meV_per_atom": 67, "magnetic_order": "none"}, "notes_on_the_results": {"notes": ["Every transition is moved up by 0.43 eV, which without the coupling would make the least direct gap 2.41 eV, as in HSE06. The coupling narrows r²SCAN's least direct gap by 0.27 eV, to 1.71 eV, which the shift makes 2.14 eV. It narrows r²SCAN's band gap by 0.27 eV, and the same change turns the 2.41 eV in HSE06 into 2.14 eV.", "The polarisations' onsets lie close together: their spread, from where one reaches 1 per μm to where all do, is 0.04 eV.", "Up to 9 eV, the mean ε₂, smoothed by 0.1 eV, has peaks of 13 at 4.9 eV and 11 at 6.0 eV.", "The mean index rises by 0.2205 from 656 to 486 nm, for an Abbe number of 8.9, which doesn't count, since the crystal absorbs at or near those wavelengths.", "Sunlight (AM1.5G) offers 11.7 mA/cm² above the band gap of 2.14 eV, of which a film 500 nm thick on a mirror, with no reflection at its front, absorbs 10.3. With only the radiative loss of a perfect absorber with that gap, a film's efficiency would be 17.4%.", "Without the coupling, by the same functional and shift, absorption would reach 1 per μm at 2.45 eV, which is 0.04 eV above its band gap of 2.41 eV; the index at 589 nm would be 2.91; a film's efficiency would be 13.1%.", "The remaining notes are on the crystal's structure and ground state.", "The crystal lies 67 meV per atom above another structure of this formula, a measured one (COD 1540181) in space group F-43m."]}, "run_times": {"this_property": ["r²SCAN single point, 2 runs (8 atoms): 7 s (54 k-points) and 10 s (160 k-points) on 4 vCPUs (AMD EPYC).", "r²SCAN single point with band energies, 2 runs (8 atoms, 54 k-points): 6 s (bands at 3 k-points) and 13 s (bands at 46 k-points) on 4 vCPUs (AMD EPYC).", "HSE06 single point with band energies (8 atoms, 54 k-points, bands at 1 k-point): 14 s on 16 vCPUs (AMD EPYC).", "r²SCAN+SOC single point with band energies (8 atoms, 54 k-points, with a search for the band edges over many further k-points): 7 s on 16 vCPUs (AMD EPYC).", "r²SCAN+SOC single point with independent-particle optics (8 atoms, 108 k-points, 6,912-point k-mesh for the optics, 198 bands): 8.4 min on 16 vCPUs (AMD EPYC).", "r²SCAN single point with independent-particle optics (8 atoms, 108 k-points, 6,912-point k-mesh for the optics, 99 bands): 72 s on 16 vCPUs (AMD EPYC).", "r²SCAN single point with independent-particle optics (8 atoms, 72 k-points, 36-point k-mesh for the optics, 99 bands, k·p interpolation between the k-points): 37 s on 4 vCPUs (AMD EPYC).", "Together these used 2.7 vCPU-hours."]}}